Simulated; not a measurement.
{"formula": "Ag4I3Br", "space_group": "I-42m", "property": "spin–orbit splittings at the band edges", "method": {"name": "r²SCAN with spin–orbit coupling", "program": "dft", "known_error": "In our tests on 11 semiconductors with no atom heavier than tellurium, r²SCAN's split-off energies were typically 5% under the measured ones (in Carrier and Wei, arXiv:cond-mat/0403409), while its gaps are usually too narrow, and its spin splittings have had only one test against measurement (Sakano et al., arXiv:1205.3005)."}, "notes": ["The bands, and so the gap, were made self-consistent with spin–orbit coupling, with no atom moved.", "The remaining notes are on the crystal's structure and ground state.", "r²SCAN+rVV10 puts Cu's and Ag's filled d levels too high, so such a compound's gap is typically 1 to 2 eV too narrow, and can close.", "With spin–orbit coupling a gap in r²SCAN+rVV10 is usually too narrow, so it needn't be nearer the real one than the gap without."], "values": {"r²SCAN_gap_without_the_coupling_eV": 1.73, "r²SCAN_gap_with_the_coupling_eV": 1.54, "valence_top_at": "Γ", "conduction_bottom_at": "Γ", "valence_split_off_energy_eV": 0.51, "valence_spin_splitting_meV": 0, "valence_spin_splitting_coefficient_α_eV_Å": 0.09, "conduction_spin_splitting_meV": 0, "conduction_spin_splitting_coefficient_α_eV_Å": "under 0.05"}, "structure": {"cell": {"a": 6.435, "c": 12.868}, "sites": [["Ag", "8i", 0.2425, 0.2425, 0.3783], ["I", "2a", 0, 0, 0], ["I", "4d", 0, 0.5, 0.25], ["Br", "2b", 0, 0, 0.5]], "relaxed_in": "r²SCAN+rVV10", "starting_structure": "a calculated one from the Open Quantum Materials Database"}, "ground_state": {"method": "r²SCAN+rVV10", "program": "dft", "energy_above_hull_meV_per_atom": 37, "magnetic_order": "none"}, "notes_on_the_results": {"notes": ["Without the coupling, the valence edge at Γ has three levels within 2.6 meV. With it, the second pair of levels there lies 4.9 meV lower than the first, and the third 508 meV lower. That fits one threefold level which the crystal field has split, with a split-off energy of 505 meV, though the levels' orbitals weren't examined.", "Without the coupling, the conduction edge isn't a threefold level that lies clear of the other bands, so it gets no split-off energy.", "Spins at the valence edge: the band's two branches lie within 1 meV of each other. Near Γ they part by 2αk, with a linear coefficient α of 0.09 eV Å across [0 0 1] and next to nothing along it. The two branches carry next to no spin.", "Spins at the conduction edge: the band's two branches lie within 1 meV of each other. Near Γ they have no splitting that is linear in k, or one with a coefficient under 0.05 eV Å."]}, "run_times": {"this_property": ["r²SCAN single point, 2 runs (8 atoms): 16 s (32 k-points) and 20 s (147 k-points) on 4 vCPUs (Intel Xeon).", "r²SCAN single point with band energies, 2 runs (8 atoms, 32 k-points): 19 s (bands at 3 k-points) and 28 s (bands at 39 k-points) on 4 vCPUs (Intel Xeon).", "r²SCAN+SOC single point with band energies (8 atoms, 32 k-points, with a search for the band edges over many further k-points): 47 s on 16 vCPUs (Intel Xeon).", "Together these used 18 vCPU-minutes."]}}